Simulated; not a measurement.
{"formula": "TiVRuSn", "space_group": "F-43m", "property": "magnetic ground state among collinear orders", "method": {"name": "r²SCAN", "program": "dft", "known_error": "On metals of V to Ni other than oxides and halides in our tests, it told rightly whether a magnet has a net moment or is an antiferromagnet in 82 of 96, made strong magnets' net moments 14% too large on average, and gave moments to 13 of 22 that have no magnetic order. Its competing phases and elements may have used any of our builds. Put on one zero, their energies agreed within 0.13 meV per atom in nine of ten, but about one magnetic run in fifty ended in another state."}, "notes": ["The moments are spins alone, and a site's is that within a sphere whose radius is about 0.4 of its atom's shortest bond.", "The values with spin–orbit coupling rest on a further run, with no atom moved and the spins started along c. All the others leave it out.", "Moments that are too large can reverse the polarisation's sign, as they do in iron.", "In our tests r²SCAN made most magnetic metals' net moments too large, a few by over half. A weak moment can be several times too large, and even a large one may not be real."], "caution": "Some of these results are doubtful; see the notes after them.", "values": {"magnetic_order": "ferromagnetic", "kind_of_order_is_decided_in_this_method": true, "net_moment_μB_per_formula_unit": 2.99, "magnetisation_T": 0.55, "site_moments_μB": {"Ti": 0.13, "V": 2.37, "Ru": 0.1}, "spin_polarisation_at_fermi_level_percent": -81, "with_spin_orbit": {"sizes_of_spin_moments_μB": {"V": 2.37}, "net_spin_moment_μB_per_formula_unit": 2.99}, "without_it_on_the_same_k_points": {"sizes_of_spin_moments_μB": {"V": 2.37}, "net_spin_moment_μB_per_formula_unit": 2.99}, "list_of_orders": [{"order": "parallel spins", "energy_meV_per_magnetic_atom": 0}, {"order": "spins opposed in 1/4 of the V–V pairs at 4.48 Å and half at 6.34 Å", "energy_meV_per_magnetic_atom": 46}, {"order": "spins opposed in half of the V–V pairs at 4.48 Å and all at 6.34 Å", "energy_meV_per_magnetic_atom": 76}, {"order": "spins opposed in 2/3 of the V–V pairs at 4.48 Å and 1/3 at 6.34 Å", "energy_meV_per_magnetic_atom": 137}]}, "structure": {"cell": {"a": 6.338}, "sites": [["Ti", "4a", 0, 0, 0], ["V", "4c", 0.25, 0.25, 0.25], ["Ru", "4d", 0.75, 0.75, 0.75], ["Sn", "4b", 0.5, 0.5, 0.5]], "relaxed_in": "r²SCAN", "starting_structure": "a calculated one from the Alexandria database"}, "ground_state": {"method": "r²SCAN", "program": "dft", "energy_above_hull_meV_per_atom": 0}, "notes_on_the_results": {"notes": ["By their coarse meshes of k-points, the list's energies can be several meV off.", "The polarisation is averaged over about 0.1 eV, and is negative since it favours the minority spin.", "One spin's valence bands overlap the other's conduction bands, or nearly do, so the crystal isn't a half-metal. For that and for its polarisation, the Fermi level is found with no smearing, since smearing would put it beyond both of those edges.", "This is the lowest state found from six collinear starts. The list's distances and energies, per V, are from rougher runs with fewer k-points, on the structure relaxed from parallel spins. With the two compared states relaxed and with the full k-points, the best other state of short period (spins opposed in half of the pairs at 4.48 Å and all at 6.34 Å) lies 75 meV per V higher. An order that turns over less often, as with two layers up and two down, or unevenly, as with one spin in four, lies closer to parallel spins, at +46 meV per V in the rougher runs, but isn't counted as the best other state. The list leaves out further states, from +165 up.", "It isn't a half-metal: the minority spin has a gap of 0.77 eV, but the bands that touch have opposite spins."]}}